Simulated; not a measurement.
{"series": "Loss of Cl from GeClₙ(NMe2)₄₋ₙ as a radical, in the gas", "what_changes": "the number of Cl ligands, n", "about": "These values are gathered from the members' own records, and the series may have further members that aren't given here. A pair of members is compared in the methods that have both. The methods disagree on it if two put it in opposite orders, each by more than any stated margin, and it's otherwise too close to tell if one is within that margin. Signs are counted likewise. A percentage is null where the mean size is within the margin. Agreement between methods doesn't show that they're right.", "quantities": [{"quantity": "the reaction's enthalpy at 298 K, in kJ/mol", "methods_and_checks": ["Single points, in Gaussian bases, on PBE0-D3(BJ) structures, with shared vibrational and spin–orbit terms. CCSD(T) is in a triple-zeta basis, with MP2's correction to quadruple zeta. A member may never have been made. The check that follows covers only the members that are marked as within it. On 36 measured main-group bond enthalpies (nearly all to H, halogens or alkyls, and none of them to Ga or In), ωB97M-V is off by a mean of 10 kJ/mol (3.1%), and passes the marks that were set beforehand."], "members": [{"member": "GeCl(NMe2)3", "note": "It's within the check.", "ωB97M-V": 414.9, "PBE0-D3(BJ)": 404.0, "r²SCAN-D4": 391.8, "ωB97M(2)": 415.5, "CCSD(T)": 411.6}, {"member": "GeCl2(NMe2)2", "note": "It's within the check.", "ωB97M-V": 396.8, "PBE0-D3(BJ)": 387.8, "r²SCAN-D4": 378.8, "ωB97M(2)": 400.8, "CCSD(T)": 398.1}, {"member": "GeCl3(NMe2)", "note": "It's within the check.", "ωB97M-V": 368.8, "PBE0-D3(BJ)": 358.7, "r²SCAN-D4": 350.2, "ωB97M(2)": 375.1, "CCSD(T)": 372.4}, {"member": "GeCl4", "note": "It's within the check.", "ωB97M-V": 367.5, "PBE0-D3(BJ)": 362.4, "r²SCAN-D4": 359.3, "ωB97M(2)": 374.8, "CCSD(T)": 371.3}], "agreement": {"margin": 4.0, "all methods": {"on_each_member's_sign": {"agree": 4, "disagree": 0}, "on_each_pair's_order": {"agree": 5, "disagree": 0, "too_close_to_tell": 1}}, "PBE0-D3(BJ) against ωB97M-V": {"on_each_member's_sign": {"agree": 4, "disagree": 0}, "on_each_pair's_order": {"agree": 5, "disagree": 0, "too_close_to_tell": 1}, "mean_difference": -8.78, "mean_absolute_difference_as_percent_of_the_mean_size": 2.3, "mean_absolute_difference_in_changes_between_members_as_percent_of_their_mean_size": 10.9}, "r²SCAN-D4 against ωB97M-V": {"on_each_member's_sign": {"agree": 4, "disagree": 0}, "on_each_pair's_order": {"agree": 5, "disagree": 0, "too_close_to_tell": 1}, "mean_difference": -17.0, "mean_absolute_difference_as_percent_of_the_mean_size": 4.4, "mean_absolute_difference_in_changes_between_members_as_percent_of_their_mean_size": 26.6}, "ωB97M(2) against ωB97M-V": {"on_each_member's_sign": {"agree": 4, "disagree": 0}, "on_each_pair's_order": {"agree": 5, "disagree": 0, "too_close_to_tell": 1}, "mean_difference": 4.55, "mean_absolute_difference_as_percent_of_the_mean_size": 1.2, "mean_absolute_difference_in_changes_between_members_as_percent_of_their_mean_size": 13.2}, "CCSD(T) against ωB97M-V": {"on_each_member's_sign": {"agree": 4, "disagree": 0}, "on_each_pair's_order": {"agree": 5, "disagree": 0, "too_close_to_tell": 1}, "mean_difference": 1.35, "mean_absolute_difference_as_percent_of_the_mean_size": 0.8, "mean_absolute_difference_in_changes_between_members_as_percent_of_their_mean_size": 13.9}}}, {"quantity": "the length of the bond that breaks, in Å", "methods_and_checks": ["Relaxed in PBE0-D3(BJ), in the DFT code. On 33 measured gas-phase bond lengths, PBE0-D3(BJ) is off by a mean of 0.009 Å (0.5%), and passes the marks that were set beforehand."], "members": [{"member": "GeCl(NMe2)3", "PBE0-D3(BJ)": 2.191}, {"member": "GeCl2(NMe2)2", "PBE0-D3(BJ)": 2.156}, {"member": "GeCl3(NMe2)", "PBE0-D3(BJ)": 2.145}, {"member": "GeCl4", "PBE0-D3(BJ)": 2.113}]}]}